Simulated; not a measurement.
{"formula": "SrSO4", "space_group": "P2_1/c", "property": "lattice thermal conductivity", "of": {"temperature_K": 600}, "method": {"name": "the phonons' Boltzmann equation with three-phonon, four-phonon and isotope scattering, and wave-like tunnelling between branches, on forces from r²SCAN", "program": "The DFT code, and phono3py 4.13, with our own scripts for the force constants, the four-phonon rates and the isotopes' scattering", "known_error": "In our test of r²SCAN near 300 K on 7 crystals with such strongly damped phonons, it was typically a factor of 1.4 from the measured value, and mostly too low. Our first tests had four-phonon rates from the quartic constants alone. With this record's method, on r²SCAN's or r²SCAN+rVV10's forces from the DFT code, 68 crystals' conductivities near 300 K lay a median of 12% above their measured values, and missed them by a factor of 1.3 on average. Most of those have no molecular ion."}, "notes": ["The crystal is taken as perfectly ordered, and any mixing of its elements on one kind of site, as in a solid solution, would usually lower the conductivity, and greatly if their masses differ widely.", "The conductivity is a mean over directions, for the perfect lattice as it is at 0 K, whether or not that survives to this temperature.", "The force constants were fitted to the forces in 70 randomly displaced supercells, with Born charges found by perturbation theory with r²SCAN.", "The strongest bonds set the cubic forces' share, which says little of a loosely held atom.", "The carriers' medians are weighted by the heat that each mode carries, and that of the free path needn't be the product of the other two. These medians follow whichever modes still carry the heat, so more scattering can raise them.", "Branches are counted from the lowest at each wavevector.", "The phonons' mesh has 245 wavevectors, and a listed mode's share of the heat is that of all its equivalent wavevectors together. The modes nearest Γ also stand for the longer waves that the mesh misses, so their shares, and those of the lowest frequencies, depend on the mesh. The four-phonon rates are sampled at random, so the lifetime and share of a mode that is scattered mostly that way can be far off.", "Tunnelling between branches is in the conductivity, and is left out of the shares of the heat and of the medians.", "An element's sites are numbered in the order in which the structure lists them.", "Wavevectors q are in the reciprocal axes of the conventional cell.", "The remaining notes are on the crystal's structure and ground state.", "The gap in r²SCAN is typically 20 to 30% too narrow, by our tests."], "caution": "Some of these results are doubtful; see the notes after them.", "structure": {"cell": {"a": 6.6, "b": 7.17, "c": 8.452, "beta": 127.11}, "sites": [["Sr", "4e", 0.179, 0.1614, 0.2797], ["S", "4e", 0.3062, 0.6658, 0.1943], ["O", "4e", 0.1272, 0.6732, 0.6246], ["O", "4e", 0.2059, 0.5151, 0.2484], ["O", "4e", 0.3179, 0.6107, 0.0311], ["O", "4e", 0.4338, 0.2168, 0.1355]], "relaxed_in": "r²SCAN", "starting_structure": "a guess, made by putting other elements into another crystal's structure, and relaxing or resizing it with learned potentials"}, "values": {"conductivity_W_per_m_K": 1.2, "conductivity_by_axis_W_per_m_K": {"a": 1.4, "b": 1.2, "c": 1.3}, "principal_conductivities_W_per_m_K": [1.1, 1.2, 1.5], "isotopically_pure_conductivity_W_per_m_K": 1.2, "conductivity_in_100_nm_grains_W_per_m_K": 1.2, "conductivity_by_axis_within_one_100_nm_grain_W_per_m_K": {"a": 1.4, "b": 1.1, "c": 1.2}, "frequency_below_which_heat_is_carried_in_100_nm_grains_cm-1": {"50%": 64, "90%": 485}, "percent_of_heat_by_the_lowest_three_branches_in_100_nm_grains": 59, "lattice_thermal_diffusivity_mm2_per_s": 0.46, "isochoric_heat_capacity_MJ_per_m3_K": 2.69, "heat_carriers": {"median_free_path_nm": 3.7, "median_speed_km_per_s": 2.5, "median_lifetime_ps": 1.3, "percent_of_heat_capacity_that_carries_half_the_heat": 1.2}, "frequency_below_which_heat_is_carried_cm-1": {"50%": 59, "90%": 244}, "percent_of_heat_by_frequency_cm-1": {"0 to 200": 88, "200 to 400": 2, "400 to 600": 1, "600 to 800": 1, "800 to 1000": 0, "1000 to 1200": 6, "over 1200": 1}, "percent_of_heat_by_branch": {"1": 23, "2": 19, "3": 20, "4": 5, "5": 2, "6": 2, "7 to 72": 29}, "modes_that_carry_the_most_heat": [{"branch": 3, "at": "q = (1/7, 0, −1/5)", "equivalent_wavevectors": 2, "frequency_cm-1": 48, "speed_km_per_s": 5.5, "lifetime_ps": 3.6, "percent_of_heat": 2.8}, {"branch": 3, "at": "q = (1/7, 1/7, 0)", "equivalent_wavevectors": 4, "frequency_cm-1": 55, "speed_km_per_s": 4.9, "lifetime_ps": 2.8, "percent_of_heat": 2.8}, {"branch": 3, "at": "q = (1/7, 1/7, −1/5)", "equivalent_wavevectors": 4, "frequency_cm-1": 59, "speed_km_per_s": 5.0, "lifetime_ps": 2.6, "percent_of_heat": 2.7}, {"branch": 3, "at": "q = (0, 1/7, 0)", "equivalent_wavevectors": 2, "frequency_cm-1": 38, "speed_km_per_s": 5.6, "lifetime_ps": 3.8, "percent_of_heat": 2.3}, {"branch": 3, "at": "q = (1/7, 0, 0)", "equivalent_wavevectors": 2, "frequency_cm-1": 47, "speed_km_per_s": 5.5, "lifetime_ps": 2.7, "percent_of_heat": 2.2}, {"branch": 2, "at": "q = (0, 1/7, 0)", "equivalent_wavevectors": 2, "frequency_cm-1": 20, "speed_km_per_s": 3.0, "lifetime_ps": 11, "percent_of_heat": 1.9}, {"branch": 1, "at": "q = (0, 1/7, 0)", "equivalent_wavevectors": 2, "frequency_cm-1": 17, "speed_km_per_s": 2.5, "lifetime_ps": 16, "percent_of_heat": 1.9}, {"branch": 1, "at": "q = (1/7, 1/7, −1/5)", "equivalent_wavevectors": 4, "frequency_cm-1": 32, "speed_km_per_s": 3.2, "lifetime_ps": 4.0, "percent_of_heat": 1.7}], "heat_capacity_weighted_anharmonic_linewidth_percent_of_frequency": 4.5, "cubic_forces_at_classical_thermal_displacements_percent_of_harmonic": 19, "four_phonon_percent_of_heat_carrying_phonons_scattering": 18, "tunnelling_percent_of_conductivity": 37}, "ground_state": {"method": "r²SCAN", "program": "dft", "energy_above_hull_meV_per_atom": 0, "magnetic_order": "none"}, "notes_on_the_results": {"notes": ["The isotopes' scattering is by Tamura's formula, with each atom's density of modes from our own sum over 13,888 wavevectors, in place of phono3py's widths.", "The four-phonon rates are our own sum of the golden rule. Beside the quartic constants, their amplitude has the cubic ones in second order, which cancel much of the quartic term where stiff bonds swing.", "Resonances, which the three-phonon rates already count, are subtracted from the four-phonon ones, and a rate that then falls below zero is set to zero.", "The direction of the lowest principal value lies 14° from the normal to a and b.", "The conductivity would be 17% higher without four-phonon scattering, and unchanged in the relaxation-time approximation.", "Our own correction for the longest sound waves, which phono3py's mesh samples poorly, gives 9% of the conductivity.", "The grains' walls are taken to scatter every phonon. The conductivity in grains includes 0.46 W/(m K) of tunnelling, which was calculated again with the walls' scattering added to the modes' widths. The values by axis within one grain include tunnelling.", "Tunnelling isn't calculated again for the mean values without four-phonon scattering and with one isotope of each element, but is held at 0.45 W/(m K).", "By the fitted force constants, the lowest optical mode at Γ is 79 cm⁻¹, with 56% of its kinetic energy on Sr and 35% on O (11% on O4); and the lowest mode of the waves that double the cell, at q = (0, 0, 1/2), is 51 cm⁻¹, with 57% of its kinetic energy on Sr, 31% on O (11% on O3) and 12% on S. A mode can be low because its atoms are heavy, so these shares needn't show which atom is held most loosely.", "At 600 K its phonons are strongly damped. Heat then also shifts their frequencies, which is left out, and can change the value by a third or more.", "A separate calculation of its harmonic spectrum, by frozen waves, found no imaginary mode at its own wavevectors."]}, "run_times": {"this_property": ["Drawing of randomly displaced supercells: 2 s on 4 vCPUs (AMD EPYC).", "r²SCAN single point, 74 runs: from 6 s (72 atoms, 4 k-points) to 51 s (120 atoms, 2×2×2 k-mesh) on 16 vCPUs, summing to 23 min.", "r²SCAN DFPT permittivity and Born charges with their ground state (24 atoms, 36 k-points, further k-points of its own for the field's response): 18 s on 16 vCPUs (Intel Xeon).", "phono3py and our own script, phonon Boltzmann transport with three-phonon scattering and randomly sampled four-phonon processes, after a fit of force constants to given forces (24 atoms, 245 three-phonon q-points): 14 min on 16 vCPUs (AMD EPYC).", "Together these used 9.8 vCPU-hours."]}}